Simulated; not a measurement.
{"formula": "HfMoAg", "space_group": "P4/nmm", "property": "orbital make-up of the electronic states", "method": {"name": "r²SCAN, with Löwdin's projections of the states", "program": "our DFT code", "known_error": "In our tests on 61 crystals, our DFT code and VASP agreed within 0.05 eV on a centre and 1 point on a share nine times in ten, but another choice of orbitals often changes a share by 10 to 60% of itself, and typically moves a centre by 0.1 eV, or by 0.3 for an early metal's d and 0.7 for a metal's p."}, "notes": ["Our DFT code projects the states on free atoms' orbitals, made orthogonal by Löwdin's method, and our own script averages over energy, so counts and shares are approximate.", "A shell's centre is the mean energy of the middle 80% of its filled states, over all its element's atoms, and its marks are the means around their 10% and 90% points. Its count includes its share of the bonds, so a formally empty shell has one too.", "Energies are from the Fermi level, and states are counted down to −12 eV, or −17 for Hf 5d and Mo 4d. A shell may have gaps between its marks, so its centre is a mean and needn't be a level. Weight in a distant band can pull a mark far out, and the centre too.", "Densities of states are of both spins, and are converged to about 5%, except beside narrow peaks and in dips. Those at the Fermi level are averaged over about 0.1 eV, so beside a steep edge they take in its tail.", "The rest of the states lies in shells that aren't named, such as most elements' outer s, or in no orbital, as between the atoms. Most metals' empty p shells aren't projected on, so their neighbours' counts and shares take in part of that weight.", "These states are calculated without spin–orbit coupling, which would split Hf 5d."], "structure": {"origin_choice": 2, "cell": {"a": 3.309, "c": 9.772}, "sites": [["Hf", "2c", 0.25, 0.25, 0.2468], ["Mo", "2c", 0.25, 0.25, 0.9238], ["Ag", "2c", 0.25, 0.25, 0.5795]], "relaxed_in": "r²SCAN", "starting_structure": "a calculated one from the Alexandria database"}, "values": {"filled_shells": {"Hf 5d": {"electrons_per_atom": 3.0, "centre_eV": -2.33, "lower_mark_eV": -5.4, "upper_mark_eV": -0.6}, "Mo 4d": {"electrons_per_atom": 5.2, "centre_eV": -2.31, "lower_mark_eV": -3.8, "upper_mark_eV": -0.8}, "Ag 4d": {"electrons_per_atom": 9.7, "centre_eV": -5.57, "lower_mark_eV": -6.6, "upper_mark_eV": -4.3}}, "states_at_the_fermi_level_per_eV_per_atom": 0.44, "mean_states_per_eV_per_atom_in_ranges_from_the_fermi_level": {"−1.5 to 0 eV": 0.66, "−0.3 to 0 eV": 0.47, "0 to 0.3 eV": 0.41, "0 to 1.5 eV": 0.71}, "shares_at_the_fermi_level_percent": {"Hf 5d": 40, "Mo 4d": 26, "Ag 4d": 3, "the rest": 32}, "states_at_the_fermi_level_per_eV_per_atom_of_its_element": {"Hf 5d": 0.52, "Mo 4d": 0.33, "Ag 4d": 0.033}}, "ground_state": {"method": "r²SCAN", "program": "our DFT code", "energy_above_hull_meV_per_atom": 35, "magnetic_order": "none"}, "notes_on_the_results": {"notes": ["Within 1.5 eV of the Fermi level the density of states, per eV and atom and averaged over about 0.1 eV, is highest (1.03) at +1.00 eV. Within 1.5 eV of the Fermi level it is lowest (0.40) at +0.15 eV."]}, "run_times": {"this_property": ["Our DFT code, r²SCAN single point with density of states (6 atoms, 484 k-points, 2,800-point k-mesh for the density of states): 34 s on 4 vCPUs (AMD EPYC)."]}}